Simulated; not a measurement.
{"film": "amorphous In–Ga–Zn oxide (In:Ga:Zn = 5:1:3)", "defect": "one added H", "method": "Plane-wave PAW DFT in VASP 6.6.1, with the potentials In_d, Ga_d_GW, Zn, O and H, at 450 eV, in a periodic amorphous cell of about 72 metal atoms, made self-consistent at the one k-point (¼, ¼, ¼). Each run begins with a rough one in PBEsol, which in a charged cell gives a BRMIX warning, as it starts from neutral atoms. Every run is a single point at a structure that r²SCAN relaxed in our DFT code, in a cell that a learned potential had quenched. A defect's structure is a minimum from a search about one site. It needn't be the lowest there, nor its charge the stable one. The cell has one defect for about 100 O, and a uniform background cancels any charge. Its O are matched to the perfect film's by the least movement, which also names any vacant site, and a distance from the defect is from the nearest of that site and its H. r²SCAN and LAK are meta-GGAs, and HSE06 is a screened hybrid. A quadrupole coupling, as NMR sees it, is C_Q = eQV_zz/h, where V_zz is the largest principal value in size of the electric field gradient at the nucleus, with the atoms at rest and no spin. η is that tensor's asymmetry, from 0 to 1, and near 1 the sign of C_Q means little. Q is 2.85783 for ²H, −25.58 for ¹⁷O, 772 for ¹¹⁵In, 107 for ⁷¹Ga and 122 for ⁶⁷Zn, in mb (Pyykkö, Mol. Phys. 116, 1328, 2018), the last good to 8%. The cores are frozen, so their polarisation is left out. The atoms described are any H, any hydroxyl's O, the nearest metal to any H on metal and, where electrons are trapped, the nearby metal or pair of metals whose spheres gain most s electrons in r²SCAN. Beside an H, those must also match the metals that hold the electrons in our DFT code. If that leaves no O or no metal, the most changed one is added, which is that within 4 Å whose 1s level the defect moves most, up or down. In, Ga and Zn count as bonded to O within 2.65, 2.35 and 2.5 Å, and to H within 2.45, 2.2 and 2.25, and H to O within 1.3.", "film's_making": "The film is modelled by 6 cubic, periodic and stoichiometric cells of 168 atoms, with no surface and no hydrogen of their own. A learned potential cooled each from a melt, at 10 K/ps from 1,900 to 700 K, at no pressure. 2 more of this film's cells were dropped for beginning to crystallise. r²SCAN relaxed the cells to zero pressure, though a cube keeps a shear stress of about 1 GPa, and aged them: it put a vacancy (neutral, and +2) or a proton at each O, or a hydride beside each metal atom, relaxed, undid that and relaxed again, and kept any form that was over 0.04 eV lower with no O–O or metal–metal bond. A wider search can still find lower ones. A sputtered or ALD film isn't made so, and its structure may differ.", "known_errors": "Against PySCF's r²SCAN with all electrons in 11 small molecules, the gradients at In, Ga and Zn were on average 10 to 12% too small with the usual potentials, and 2 to 4% with semicore ones, which free the next s and p shells. With either they were about 4% too small at O, and 3% too large at H. In four cells of amorphous InGaZnO₄, semicore potentials raised In's by 10%, Ga's by 9% and Zn's by 4%. No value here is corrected for that. In five defects' cells with the usual potentials, a cutoff of 600 eV or four k-points moved an element's in r²SCAN by under 1% on average. No larger cell was tried, and no second code has repeated a film.", "lab_check": "Against seven measured couplings of Zn, Ga and O in crystalline oxides and hydroxides, r²SCAN's median miss was 20%, which misses our bar of 15%, LAK's 20% and HSE06's 18%. r²SCAN's were 20 to 26% too small at three Ga, 43% at the one Zn, and up to 17% too large at three O. With semicore potentials, which we tried afterwards, its median miss was 18%. We found none at In or H, or in a film.", "series": "Quadrupole couplings: added H atoms in amorphous In–Ga–Zn oxide (In:Ga:Zn = 5:1:3)", "cell": {"name": "cell 1, site 163", "atoms_with_no_defect": "In40 Ga8 Zn24 O96", "side_Å": 12.89, "film's_density_g/cm³": 6.31}, "charge": "+1", "hydrogen_is": "a hydroxyl", "atoms_within_4_Å_of_the_defect_or_described_below,_by_their_numbers_in_this_cell,_xyz_in_Å": "H 168: 0.00 0.00 0.00; O 152: -0.53 0.25 -0.80; O 127: 0.83 -0.12 1.49; Zn 69: 0.14 2.17 -0.81; Zn 71: -2.52 0.37 -0.18; In 3: 1.08 -0.28 -2.32; O 163: 2.19 -1.15 -0.77; In 19: -0.76 -1.51 1.97; O 99: -1.09 -2.61 0.12; Ga 44: 0.70 1.48 2.33; O 136: 1.85 1.64 -1.53; O 126: 0.37 2.78 0.97; O 132: -2.47 -0.26 1.65; Zn 57: 3.05 0.57 -0.25; In 36: -1.85 -2.28 -1.82; O 128: 0.03 -2.17 -2.83; O 141: -2.79 2.24 0.32; In 18: 2.53 -1.37 2.20; O 119: 0.96 -2.81 2.08; O 107: -3.30 -0.80 -1.49; Zn 66: 0.56 -3.75 0.35; O 88: -0.33 0.63 -3.77; Zn 56: -1.51 3.17 1.64; O 103: -0.81 2.10 3.22", "nuclei": [{"nucleus": "²H of atom 168", "is": "a hydroxyl's H", "neighbours_(and_how_many_O_each_metal_has)": "nearest O at 0.996 and 1.71 Å; its O has Zn at 2.03 Å (4 O), Zn at 2.08 Å (4 O), In at 2.28 Å (6 O)", "C_Q_MHz": {"r²SCAN": 0.203, "LAK": 0.2, "HSE06": 0.204}, "η": {"r²SCAN": 0.05, "LAK": 0.06, "HSE06": 0.05}}, {"nucleus": "¹⁷O of atom 152", "is": "a hydroxyl's O", "neighbours_(and_how_many_O_each_metal_has)": "Zn at 2.03 Å (4 O), Zn at 2.08 Å (4 O), In at 2.28 Å (6 O); H at 0.996 Å", "from_the_defect_Å": 1.0, "in_the_perfect_film": "Zn at 1.98 Å (4 O), Zn at 1.99 Å (4 O), In at 2.24 Å (6 O), In at 2.38 Å (6 O)", "moved_from_there_Å": 0.55, "in_the_perfect_film_in_r²SCAN": {"C_Q_MHz": 5.4, "η": 0.1}, "C_Q_MHz": {"r²SCAN": -4.15, "LAK": -4.54, "HSE06": -4.15}, "η": {"r²SCAN": 0.39, "LAK": 0.32, "HSE06": 0.42}}, {"nucleus": "⁶⁷Zn of atom 69", "is": "the most changed metal within 4 Å", "neighbours": "O at 1.90, 1.93, 1.94 and 2.03 Å; nearest metal Zn at 2.90 Å", "from_the_defect_Å": 2.32, "in_the_perfect_film": "O at 1.91, 1.98, 1.98 and 1.99 Å; nearest metal In at 2.86 Å", "moved_from_there_Å": 0.44, "in_the_perfect_film_in_r²SCAN": {"C_Q_MHz": -14.2, "η": 0.55}, "C_Q_MHz": {"r²SCAN": 17.4, "LAK": 17.8, "HSE06": 17.9}, "η": {"r²SCAN": 0.09, "LAK": 0.09, "HSE06": 0.1}}], "other_atoms_within_4_Å": {"columns": "the atom (and its neighbours), its distance from the defect in Å, C_Q in MHz in the perfect film in r²SCAN, the same here in r²SCAN, LAK and HSE06, and η here in r²SCAN", "rows": ["O 127 (In2Ga) 1.71 4.04 3.40 3.26 3.52 0.70", "Zn 71 (4 O) 2.55 14.1 -20.5 -20.8 -21.5 0.84", "In 3 (6 O) 2.57 114 -157 -156 -167 0.86", "O 163 (In2Zn) 2.59 4.25 4.07 3.76 4.29 0.60", "In 19 (6 O) 2.60 189 129 127 135 0.88", "O 99 (In3Zn) 2.83 -1.33 -1.72 -1.57 -1.87 0.35", "Ga 44 (4 O) 2.84 18.4 19.3 19.5 -20.2 1.00", "O 136 (In2Zn2) 2.91 -4.07 3.70 3.50 3.85 0.88", "O 126 (InGaZn2) 2.97 -1.98 -1.80 -1.72 -1.87 0.53", "O 132 (In3Zn) 2.99 1.82 1.69 1.66 1.74 0.95", "Zn 57 (5 O) 3.11 17.6 17.5 18.0 17.8 0.20", "In 36 (5 O, was 6 O) 3.45 150 139 138 147 0.25", "O 128 (In4) 3.57 2.63 2.49 2.44 2.54 0.93", "O 141 (In2Zn2) 3.59 -2.40 -2.26 -2.18 -2.32 0.69", "In 18 (6 O) 3.62 132 160 159 166 0.40", "O 119 (In3Zn) 3.62 -0.90 -0.81 -0.70 -0.91 0.53", "O 107 (InZn2, was In2Zn2) 3.71 -2.82 -3.85 -3.60 -4.06 0.75", "Zn 66 (4 O) 3.81 -16.4 -17.7 -18.0 -18.6 0.41", "O 88 (In3Zn) 3.83 -2.10 -2.26 -2.13 -2.28 0.53", "Zn 56 (5 O) 3.88 18.1 19.1 19.6 19.3 0.91", "O 103 (InGaZn2) 3.93 -2.82 -2.58 -2.45 -2.71 0.45"]}, "run_times": ["r²SCAN ground state, with core levels and field gradients, in VASP, 2 runs (168 to 169 atoms): 704 to 720 s each on 16 vCPUs (AMD EPYC, Intel Xeon).", "LAK ground state, with core levels and field gradients, in VASP (169 atoms): 638 s on 16 vCPUs (Intel Xeon).", "HSE06 ground state, with core levels and field gradients, in VASP (169 atoms): 3,014 s on 16 vCPUs (AMD EPYC)."]}